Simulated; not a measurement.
{"formula": "Zr2MnPd", "space_group": "P4/mmm", "property": "orbital make-up of the electronic states", "method": {"name": "r²SCAN, with Löwdin's projections of the states", "program": "our DFT code", "known_error": "In our tests on 61 crystals, our DFT code and VASP agreed within 0.05 eV on a centre and 1 point on a share nine times in ten, but another choice of orbitals often changes a share by 10 to 60% of itself, and typically moves a centre by 0.1 eV, or by 0.3 for an early metal's d and 0.7 for a metal's p."}, "notes": ["Our DFT code projects the states on free atoms' orbitals, made orthogonal by Löwdin's method, and our own script averages over energy, so counts and shares are approximate.", "A shell's centre is the mean energy of the middle 80% of its filled states, over all its element's atoms, and its marks are the means around their 10% and 90% points. Its count includes its share of the bonds, so a formally empty shell has one too.", "Energies are from the Fermi level, and states are counted down to −12 eV, or −17 for Zr 4d. A shell may have gaps between its marks, so its centre is a mean and needn't be a level. Weight in a distant band can pull a mark far out, and the centre too.", "Densities of states are of both spins, and are converged to about 5%, except beside narrow peaks and in dips. Those at the Fermi level are averaged over about 0.1 eV, so beside a steep edge they take in its tail.", "The rest of the states lies in shells that aren't named, such as most elements' outer s, or in no orbital, as between the atoms. Most metals' empty p shells aren't projected on, so their neighbours' counts and shares take in part of that weight.", "The remaining notes are on the crystal's structure and ground state.", "r²SCAN can give a metal moments that are too large, or that the real one lacks, and can choose the wrong order."], "structure": {"cell": {"a": 3.159, "c": 7.464}, "sites": [["Zr", "2g", 0, 0, 0.2512], ["Mn", "1c", 0.5, 0.5, 0], ["Pd", "1d", 0.5, 0.5, 0.5]], "relaxed_in": "r²SCAN", "starting_structure": "a calculated one from the Alexandria database"}, "values": {"filled_shells": {"Zr 4d": {"electrons_per_atom": 3.1, "centre_eV": -2.0, "lower_mark_eV": -4.3, "upper_mark_eV": -0.4}, "Mn 3d": {"electrons_per_atom": 5.6, "centre_eV": -2.62, "lower_mark_eV": -3.6, "upper_mark_eV": -0.9}, "Pd 4d": {"electrons_per_atom": 9.2, "centre_eV": -3.69, "lower_mark_eV": -4.6, "upper_mark_eV": -2.1}}, "states_at_the_fermi_level_per_eV_per_atom": 0.6, "mean_states_per_eV_per_atom_in_ranges_from_the_fermi_level": {"−1.5 to 0 eV": 0.86, "−0.3 to 0 eV": 0.71, "0 to 0.3 eV": 0.61, "0 to 1.5 eV": 0.99}, "shares_at_the_fermi_level_percent": {"Zr 4d": 60, "Mn 3d": 12, "Pd 4d": 7, "the rest": 21}, "states_at_the_fermi_level_per_eV_per_atom_of_its_element": {"Zr 4d": 0.71, "Mn 3d": 0.3, "Pd 4d": 0.18}}, "ground_state": {"method": "r²SCAN", "program": "our DFT code", "energy_above_hull_meV_per_atom": 64, "magnetic_order": "ferrimagnetic"}, "notes_on_the_results": {"notes": ["Within 1.5 eV of the Fermi level the density of states, per eV and atom and averaged over about 0.1 eV, is highest (1.60) at +1.00 eV. Within 1.5 eV of the Fermi level it is lowest (0.57) at +0.05 eV."]}, "run_times": {"this_property": ["Our DFT code, r²SCAN single point with density of states (4 atoms, 605 k-points, 3,969-point k-mesh for the density of states, spin-polarised): 56 s on 4 vCPUs (AMD EPYC)."]}}